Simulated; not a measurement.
{"what": "The passage of one W atom through monolayer h-BN with no defect, at 2% biaxial tension.", "series": ["Metals through monolayer h-BN with no defect, at 2% biaxial tension (the metal changes)", "W through monolayer h-BN with no defect, under biaxial tension (the strain changes)"], "method": "Plane-wave PAW DFT in our DFT code, with a smooth cutoff about 510 eV, Gaussian smearing of 0.01 eV, a dipole correction and a search for lower electronic states at each minimum and top. Structures, and every value that names no other method, are from r²SCAN+rVV10 on Γ alone, at its own lattice constant. The values of HSE06+rVV10, rev-vdW-DF2, RPBE are single points at those structures, and not their own minima or saddles. HSE06's rVV10 has our DFT code's own fitted damping. RPBE has no dispersion. The periodic cell is neutral, with one guest, and the sheet free-standing, with no substrate, metal film or field. Energies are static, with no zero-point or thermal terms, and with collinear spin and no spin–orbit coupling.", "search": "The learned potential PET-MAD-S 1.6 proposed the structures: it dropped the atom on up to ten spots of each face (or of one, where they're alike) and put it at 16 random places in the sheet, all within 2.3 Å of the cell's middle, and relaxed 3 ways through, of which 1 had its minima relaxed in DFT. The minima and tops given here were then relaxed in r²SCAN+rVV10, with every atom free and the cell fixed, the tops by a climbing elastic band. The atom was also dropped on any of the usual sites that those lacked in r²SCAN+rVV10 itself. The path is the lowest over all those hops, which may be joined through copies by symmetry. Hops that looked far lower than the highest weren't climbed. No path was tried on which the atom stays behind in place of one of the sheet's, so a lower route may exist.", "lab_check": "The barriers are unchecked, as we found no measured one for a metal's passage through a known opening. Against related measurements, mostly on supported sheets or bulk crystals, r²SCAN+rVV10 missed two of our marks. Taking a top under the free atom's energy plus 0.3 eV as passable, it gave 4 of 5 reported outcomes (3 of them inferred with DFT's help), but not the only one that was blocked, Au at bilayer silica. For K on graphene it gave a binding 46% (0.46 eV) stronger, and a height just over 7% lower, than those on graphite, against marks of 25% and 7%. It met our marks on 6 bond lengths in graphene's holes (1.2% off on average; 4 are EXAFS fits of N-doped carbon powders) and on adatoms' sites and magnetism (5 of 6 right, but not Co's site).", "known_errors": "The search can miss a lower path or minimum. A second one, with other random starts and twice the effort, moved 5 of 58 random cases' barriers by over 0.1 eV: one down by 0.4 eV (53%), and four up by 8 to 14%. Another learned potential led DFT to a barrier over 0.1 eV lower in 2 of 27 (by 4 to 5%), and to such a deeper minimum in 1 of 28 (by 7% of its binding). Cells about twice as large moved 10 barriers by 0.05 eV on average (1.5% of their mean, but 45% of the smallest), and their binding energies by up to 7%, though the cases that depend most on the k-mesh weren't among them. In 4 cases VASP, on the same structures, differed by up to 0.02 eV in the barrier (at most 8%) and up to 0.13 eV in the binding energy (29% of that one).", "definitions": "A minimum counts if the guest has pulled none of the sheet's atoms from its place, or else only where no other was found. A landing is the lowest such one that an atom dropped from that side relaxed into, which can lie within the sheet, or at which the proposed paths stopped at over 0.5 Å from the middle on that side, if the way from there has the same top. A barrier is the path's top over that landing, so it leaves out the energy to get away again afterwards. The binding energy is the free atom's and the empty sheet's, less that of the deepest minimum that counts, which needn't lie on the path. A height is over the sheet's middle plane, as that lies about the atom. The solid metal is bcc W.", "doubts": ["Some of these results are doubtful; see the notes after them."], "empty_sheet": {"cell": "B36N36", "unstrained_lattice_constant_A": 2.499, "faces_are_alike": true, "widest_straight_channel_radius_to_the_nuclei_A": 1.47, "buckling_A": 0.0, "cell_moment_muB": {"r²SCAN+rVV10": 0.0, "HSE06+rVV10": 0.0, "rev-vdW-DF2": 0.0, "RPBE": 0.0}, "highest_filled_and_lowest_empty_level_from_the_upper_vacuum_eV": {"r²SCAN+rVV10": [-6.12, -0.92], "HSE06+rVV10": [-6.66, -1.05]}}, "free_atom_moment_muB": {"r²SCAN+rVV10": 6.0, "HSE06+rVV10": 6.0, "rev-vdW-DF2": 6.0, "RPBE": 6.0}, "outcome": "In r²SCAN+rVV10 the cell's moment is 6 μB at the upper landing and 2 at the top, so the barrier assumes that the spin changes freely on the way.", "energies": {"barrier_from_above_eV": {"r²SCAN+rVV10": 4.11, "HSE06+rVV10": 4.33, "rev-vdW-DF2": 3.51, "RPBE": 3.98}, "binding_energy_eV": {"r²SCAN+rVV10": 0.37, "HSE06+rVV10": 0.36, "rev-vdW-DF2": 0.39, "RPBE": -0.09}, "top_over_the_free_atom_eV": {"r²SCAN+rVV10": 3.74, "HSE06+rVV10": 3.97, "rev-vdW-DF2": 3.12, "RPBE": 4.07}, "deepest_minimum_over_the_solid_metal_eV": {"r²SCAN+rVV10": 7.98}, "top_over_the_solid_metal_eV": {"r²SCAN+rVV10": 12.1}}, "agreement": {"barrier_from_above": "The 4 functionals span 0.82 eV (20% of r²SCAN+rVV10's value), and agree on the sign.", "binding_energy": "The 4 functionals span 0.48 eV (130% of r²SCAN+rVV10's value), and differ in sign.", "top_over_the_free_atom": "The 4 functionals span 0.95 eV (25% of r²SCAN+rVV10's value), and agree on the sign."}, "rates": {"about": "log₁₀ of the passages a second of an atom at the upper landing, by Arrhenius's law with an assumed, and not calculated, attempt frequency of 10¹³ per second. It leaves out getting away on the far side, and the atom's leaving by easier ways.", "at_100_C": {"r²SCAN+rVV10": -42.5, "HSE06+rVV10": -45.5, "rev-vdW-DF2": -34.4, "RPBE": -40.8, "spread_in_decades": 11.1}, "at_400_C": {"r²SCAN+rVV10": -17.8, "HSE06+rVV10": -19.4, "rev-vdW-DF2": -13.3, "RPBE": -16.8, "spread_in_decades": 6.1}}, "landing_from_above": {"height_A": 2.64, "nearest_neighbours_A": {"N": [2.64], "B": [3.0]}, "guest_hirshfeld_moment_muB": 5.51, "guest_bader_charge_e": 0.1, "largest_move_of_a_sheet_atom_A": 0.02, "cell_moment_muB": {"r²SCAN+rVV10": 6.0, "HSE06+rVV10": 6.0, "rev-vdW-DF2": 6.0, "RPBE": 6.0}, "highest_filled_and_lowest_empty_level_from_the_upper_vacuum_eV": {"r²SCAN+rVV10": [-3.84, -1.99], "HSE06+rVV10": [-4.31, -2.3]}}, "top_of_the_path": {"height_A": 1.04, "nearest_neighbours_A": {"N": [1.93, 2.11, 2.4], "B": [2.0, 2.15, 2.62]}, "guest_hirshfeld_moment_muB": 1.17, "guest_bader_charge_e": 1.1, "sheet_bonds_opened": ["B–N from 1.47 to 2.93 Å", "B–N from 1.47 to 2.62 Å"], "largest_move_of_a_sheet_atom_A": 1.42, "cell_moment_muB": {"r²SCAN+rVV10": 2.0, "HSE06+rVV10": 2.0, "rev-vdW-DF2": 2.0, "RPBE": 2.0}, "highest_filled_and_lowest_empty_level_from_the_upper_vacuum_eV": {"r²SCAN+rVV10": [-4.02, -3.22], "HSE06+rVV10": [-4.44, -2.92]}, "energy_of_bending_the_sheet_alone_eV": 10.9}, "path": {"about": "From above to below, in r²SCAN+rVV10. Energies count from the landing from above, and the images' include the smearing's entropy.", "steps": [{"minimum_eV": 0.0, "height_A": 2.64, "nearest_neighbours_A": {"N": [2.64], "B": [3.0]}}, {"hop": "climbed", "top_eV": 4.11, "images_height_A": [2.64, 2.67, 2.62, 1.98, 1.47, 1.04, 0.17, -0.03, 0.12], "images_eV": [0.0, 0.01, 0.01, 0.88, 3.32, 4.11, 3.68, 3.3, 2.42], "images_cell_moment_muB": [6.0, 6.0, 6.0, 4.0, 2.0, 2.0, 0.0, 0.0, 2.0]}, {"minimum_eV": 2.42, "height_A": 0.12, "nearest_neighbours_A": {"N": [1.95, 1.96, 2.12], "B": [2.15, 2.28, 2.52]}}, {"hop": "climbed", "top_eV": 4.09, "images_height_A": [0.12, 0.13, -0.16, -0.63, -1.07, -1.26], "images_eV": [2.42, 2.85, 3.6, 4.09, 2.9, 2.65], "images_cell_moment_muB": [2.0, 2.0, 0.0, 0.0, 2.0, 2.0]}, {"minimum_eV": 2.65, "height_A": -1.26, "nearest_neighbours_A": {"N": [1.96, 2.0, 2.51], "B": [2.0, 2.11, 2.48]}}, {"hop": "climbed", "top_eV": 3.03, "images_height_A": [-1.26, -1.35, -1.52, -1.82, -2.44, -2.65, -2.64], "images_eV": [2.65, 2.73, 3.03, 1.9, 0.23, 0.03, 0.0], "images_cell_moment_muB": [2.0, 2.0, 2.0, 2.0, 6.0, 6.0, 6.0]}, {"minimum_eV": 0.0, "height_A": -2.64, "nearest_neighbours_A": {"N": [2.64], "B": [3.0]}}]}, "structures": {"about": "Cartesian positions in Å, from r²SCAN+rVV10, of the guest and of 24 of the sheet's atoms about its way.", "cell": [[15.296, 0.0, 0.0], [-7.648, 13.247, 0.0], [0.0, 0.0, 14.0]], "empty": ["B 0.00 1.47 0.00", "N 1.27 0.74 0.00", "B -1.27 3.68 0.00", "N 0.00 2.94 0.00", "B 2.55 -2.94 0.00", "B 1.27 -0.74 0.00", "N 2.55 -1.47 0.00", "B 2.55 1.47 0.00", "N 3.82 0.74 0.00", "B 1.27 3.68 0.00", "N 2.55 2.94 0.00", "B 3.82 -0.74 0.00", "N -3.82 0.74 0.00", "B -2.55 -2.94 0.00", "N -1.27 -3.68 0.00", "B -3.82 -0.74 0.00", "N -2.55 -1.47 0.00", "B -2.55 1.47 0.00", "N -1.27 0.74 0.00", "N -2.55 2.94 0.00", "B 0.00 -2.94 0.00", "N 1.27 -3.68 0.00", "B -1.27 -0.74 0.00", "N 0.00 -1.47 0.00"], "landing_from_above": ["W -1.30 0.76 2.64", "B 0.01 1.48 0.01", "N 1.28 0.74 0.00", "B -1.27 3.68 0.00", "N 0.00 2.95 0.00", "B 2.55 -2.94 0.00", "B 1.28 -0.74 0.00", "N 2.55 -1.47 0.00", "B 2.55 1.47 0.00", "N 3.83 0.74 0.00", "B 1.28 3.68 0.00", "N 2.55 2.94 0.00", "B 3.83 -0.74 0.00", "N -3.83 0.74 0.00", "B -2.55 -2.95 0.00", "N -1.27 -3.68 0.00", "B -3.83 -0.74 0.00", "N -2.55 -1.48 0.00", "B -2.56 1.48 0.02", "N -1.27 0.74 0.00", "N -2.55 2.95 0.00", "B 0.00 -2.95 0.00", "N 1.28 -3.68 0.00", "B -1.27 -0.75 0.01", "N 0.00 -1.48 0.00"], "top_of_the_path": ["W -0.40 1.14 0.54", "B -0.31 1.86 -1.33", "N 1.43 0.57 0.65", "B -1.35 3.83 -0.40", "N -0.06 3.18 -0.70", "B 2.59 -3.01 0.16", "B 1.37 -0.88 0.45", "N 2.62 -1.56 0.24", "B 2.57 1.41 0.24", "N 3.85 0.70 0.15", "B 1.26 3.71 -0.26", "N 2.49 2.89 -0.02", "B 3.86 -0.78 0.18", "N -3.82 0.76 -0.24", "B -2.53 -2.96 0.14", "N -1.26 -3.73 0.16", "B -3.77 -0.73 -0.02", "N -2.51 -1.49 0.19", "B -2.69 1.59 -0.67", "N -1.48 1.08 -1.27", "N -2.61 3.04 -0.37", "B 0.03 -3.03 0.23", "N 1.31 -3.74 0.16", "B -1.21 -0.85 0.48", "N 0.07 -1.60 0.41"]}, "notes_on_the_results": {"doubts": ["The top is a crossing of two electronic states, and not a smooth saddle. Other functionals would put that crossing elsewhere, so their single points there are probably too low."]}, "run_times": ["relaxation with r²SCAN+rVV10 in our DFT code (2 atoms): 4 s on 8 vCPUs (AMD EPYC).", "starting structures, relaxed by the learned potential PET-MAD-S 1.6 (72 atoms): 57 s on 4 vCPUs (AMD EPYC).", "r²SCAN+rVV10 relaxations in our DFT code, with searches for lower electronic states, 9 runs (72 to 73 atoms): 24 to 813 s each on 16 vCPUs (AMD EPYC, Intel Xeon, Intel Xeon Platinum 8488C).", "a search for resting places and paths, by the learned potential PET-MAD-S 1.6 (73 atoms): 663 s on 8 vCPUs (Intel Xeon).", "r²SCAN+rVV10 climbing elastic band in our DFT code, with a search for lower electronic states at its top, 3 runs (73 atoms): 597 to 1,601 s each on 16 vCPUs (AMD EPYC, Intel Xeon).", "single points in our DFT code, with searches for lower electronic states, by r²SCAN+rVV10, rev-vdW-DF2, RPBE, 4 runs (1 to 73 atoms): 49 to 259 s each on 16 vCPUs (AMD EPYC, AMD EPYC 9755, Intel Xeon).", "HSE06+rVV10 single point in our DFT code, started from r²SCAN+rVV10's, with searches for lower electronic states (73 atoms): 537 s on 16 vCPUs (Intel Xeon).", "HSE06+rVV10 single point in our DFT code, started from r²SCAN+rVV10's, with searches for lower electronic states (73 atoms): 36 s on one H100.", "single points in our DFT code, with searches for lower electronic states, by r²SCAN+rVV10 (72 atoms): 129 s on 16 vCPUs (Intel Xeon).", "HSE06+rVV10 single point in our DFT code, started from r²SCAN+rVV10's, with searches for lower electronic states, 2 runs (1 to 72 atoms): 16 to 19 s each on one H200.", "r²SCAN+rVV10 relaxation of the solid metal in our DFT code (1 atoms): 9 s on 8 vCPUs (AMD EPYC)."]}